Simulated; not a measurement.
{"formula": "InPuF6", "space_group": "Fm-3m", "property": "electric field gradients and quadrupole couplings", "method": {"name": "r²SCAN+U (U = 1 eV on Pu)", "program": "dft", "known_error": "In our tests on 74 crystals, none a known magnet or with a U, 83 quadrupole couplings lay typically 10% from the measured ones, but small ones can be far off, and in four salts with nearly degenerate d orbitals Fe's Mössbauer splittings were mostly 1.6 to 3 times too large."}, "notes": ["The gradients are for atoms at rest. Vzz is the tensor's principal value of largest size. A coupling is the size of eQVzz/h, for the isotope's tabulated quadrupole moment Q (Stone, IAEA, INDC(NDS)-0833, 2021).", "Spin–orbit coupling is left out, which can move the gradients at and beside In and Pu. In our tests it moved some heavy elements' by next to nothing, and Bi's in Bi₂Se₃ by over half.", "The remaining notes are on the crystal's structure and ground state.", "With spin–orbit coupling a gap in r²SCAN+U is usually too narrow, so it needn't be nearer the real one than the gap without.", "r²SCAN+U can choose the wrong magnetic order, or give one to a crystal that really has none."], "caution": "The crystal's structure or ground state is in some doubt; see the notes after the results.", "values": {"sites": {"In": {"Vzz_1e21_V_per_m2": -1.52, "asymmetry": 0.0, "isotope": "115In", "quadrupole_coupling_size_MHz": 28.3, "highest_NQR_line_MHz": 4.72}, "Pu": {"Vzz_1e21_V_per_m2": null}, "F": {"Vzz_1e21_V_per_m2": 9.34, "asymmetry": 0.01, "Vzz_axis": "along ⟨100⟩"}}}, "structure": {"cell": {"a": 8.738}, "sites": [["In", "4a", 0, 0, 0], ["Pu", "4b", 0.5, 0.5, 0.5], ["F", "24e", 0.2375, 0, 0]], "relaxed_in": "r²SCAN+U (U = 1 eV on Pu)", "starting_structure": "a calculated one from the Alexandria database"}, "ground_state": {"method": "r²SCAN+U", "program": "dft", "energy_above_hull_meV_per_atom": 98, "magnetic_order": "ferromagnetic", "kind_of_order_is_decided_in_this_method": false}, "notes_on_the_results": {"notes": ["In 10²¹ V/m², Vzz comes out as +6.98 (asymmetry 0.00) at Pu. That isn't given as a value, since the f shell may be partly filled, and this calculation can't be relied on for which of its orbitals are filled.", "Among the atoms of F, Vzz lies along 3 different directions.", "By Löwdin's projections, F's p orbital along the axis of Vzz holds 1.78 electrons, and the two across it 1.92 each on average. These counts move charge from anions to cations, so they compare only between sites with like neighbours, and to about 0.03 electron. In our tests an imbalance of under 0.2 electron followed the gradient poorly.", "The gradients are those of the magnetic state, whose order, uneven filling of the orbitals or slight distortion can give a site a gradient or an asymmetry that the structure's symmetry forbids. Where it makes a site's atoms differ, the largest is given. Vzz runs from +8.88 to +9.34 at F. An NQR line leaves out the hyperfine field of that order, which would split it.", "The remaining notes are on the crystal's structure and ground state.", "The ground state's moments on plutonium are the spins alone, without the orbital moments that spin–orbit coupling brings. The real moments on plutonium, and their order, may be quite different, or they may vanish.", "The magnetic order is undecided, since the lowest states are too close to rank with confidence.", "The gap depends on the order: in r²SCAN+U and on the same k-points, another state, with opposed spins and no net moment, has a gap that is 0.08 eV wider.", "An order of the f orbitals strains the crystal by up to 0.4% and shifts atoms by up to 0.02 Å, which is averaged out in the structure that is given.", "The electrons with a U may settle in several states, and this is the lowest that a search found in this cell."]}, "run_times": {"this_property": ["r²SCAN+U single point with electric field gradients (8 atoms, 6×6×6 k-mesh, spin-polarised): 44 s on 4 vCPUs (Intel Xeon).", "r²SCAN+U single point (8 atoms, 6×6×6 k-mesh, spin-polarised): 45 s on 4 vCPUs (Intel Xeon).", "Together these used 5.9 vCPU-minutes."]}}